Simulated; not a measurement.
{"formula": "CuMnO2", "space_group": "C2/m", "property": "the paramagnet's gap, local moments and mass enhancement, from its d electrons' repulsion", "method": {"name": "DFT+DMFT, starting from the crystal as relaxed in r²SCAN+U (U = 1.7 eV on Mn)", "program": "w2dynamics 1.1.5; Quantum ESPRESSO 7.5; TRIQS 4.0.2", "settings": {"double_counting": "following", "kelvin": 600, "anion_u": true}, "run_in": "r²SCAN+DMFT at 600 K", "by_quantity": ["band gap: r²SCAN+DMFT at 600 K, paramagnetic"], "in_general": "Dynamical mean-field theory solves open d shells' density–density repulsion by quantum Monte Carlo, without magnetic order, spin–orbit coupling or correlations between atoms. It starts from DFT, with a fixed U lowering anions' p levels. U is from linear response (±0.5 eV), and J 70% of the atom's. Gaps are mostly within 1 eV of measurement (Fe₂O₃'s is nearly doubled), γ within about threefold. Some Mott insulators stay metallic. Its bands are r²SCAN's, or PBEsol's if that loop fails, lets a d count run away or loses a high spin. In our tests its gaps on r²SCAN's and PBEsol's bands differed by up to about 0.8 eV, either way. On r²SCAN's its γ was lower in 9 of 10 metals, typically by 15%, and so further below measurement in 8. On r²SCAN's bands over a third of the high-spin oxides of Mn, Fe and Co didn't settle, and so got no values. On PBEsol's, the fluoride MnF₂'s gap is 2 to 4 eV too narrow. Quantum ESPRESSO gives the bands and U. TRIQS gives the orbitals and lattice sums, and w2dynamics the Monte Carlo, which TRIQS repeats. Our own scripts run the loop, fit the self-energy, and derive gaps, masses and γ.", "caveats": ["A broad band may give none, though it holds many states. The gap is found from a self-energy that is continued from imaginary frequencies, so gaps that differ by under about 0.4 eV may differ only by noise.", "Hund's coupling, the double counting and the use of a U on anions were chosen here to suit measured gaps, masses and heat capacities, perhaps including this crystal's."]}, "structure": {"cell": {"a": 5.618, "b": 2.895, "c": 5.869, "beta": 103.96}, "sites": [["Cu", "2a", 0, 0, 0], ["Mn", "2d", 0, 0.5, 0.5], ["O", "4i", 0.0938, 0, 0.3197]], "relaxed_in": "r²SCAN+U (U = 1.7 eV on Mn)", "starting_structure": "a calculated one from the Materials Project"}, "values": {"paramagnet's_state_by_DMFT_(insulator_semimetal_bad_metal_damped_metal_or_Fermi_liquid)": "insulator", "paramagnet's_gap_by_DMFT_in_eV": 1.8, "magnetic_ions'_share_of_the_states_at_the_poorer_edge_of_the_gap_by_DMFT_taken_as_0_if_there_is_no_gap_or_a_wide_band_sets_it_in_%": 39, "mass_enhancement_by_DMFT": null, "electronic_heat_capacity_coefficient_γ_by_DMFT_per_formula_unit_in_mJ/(mol_K²)": null, "paramagnet's_largest_lasting_local_moment_along_one_axis_by_DMFT_in_μB": 3.9, "largest_instantaneous_local_moment_along_one_axis_by_DMFT_in_μB": 3.96}, "notes_on_the_results": {"notes": ["DFT+DMFT of the paramagnet at 600 K, by w2dynamics and TRIQS on Quantum ESPRESSO's r²SCAN bands without spin (with a GGA's pseudopotentials). The p levels are lowered by a fixed U, from linear response in other compounds: 8 eV on O. The d shells have U from linear response in PBEsol and J at 70% of the free atom's: 6.7 and 0.76 eV for Mn. Those of Cu have too few states just above or just below the Fermi level to count as open, and were left as bands.", "The paramagnet is an insulator, with a gap of 1.8 eV, where the bands have none. In their nearest 0.5 eV, the main bodies of states are 39% Mn d on the filled side and 70% Mn d on the empty one.", "Mn's d shell holds 4.59 electrons with its share of the bonds (5.09 in the bands), and that number fluctuates by ±0.65. Electrons in each orbital, lowest level first (x and y lie about along the site's four shortest bonds): t₂g 1.04; t₂g 1.03; t₂g (dxy) 1.05; eg (dz²) 1.06; eg (dx²−y²) 0.41.", "Mn's moment is 3.96 μB at any instant, as a root mean square along one axis, and 3.89 μB of that lasts rather than being screened. Its d states peak at about −3.2, −1.1 and +2.1 eV from the middle of the gap. Peaks that lie over 1 eV away are rough, and may merge. A broad band may give none, though it holds many states. The gap is found from a self-energy that is continued from imaginary frequencies, so gaps that differ by under about 0.4 eV may differ only by noise."]}, "run_times": {"this_calculation": ["Quantum ESPRESSO, DFPT@PBEsol linear-response Hubbard U with its ground state (4 atoms, 1 perturbed atom, coarse k- and q-meshes): 4.2 min on 16 vCPUs (AMD EPYC)."]}}